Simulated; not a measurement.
{"formula": "Sr2PdIrO6", "space_group": "C2/m", "property": "infrared spectrum", "method": {"name": "r²SCAN, from the harmonic vibrations at Γ and the Born charges, with those charges from Berry phases, and with the electronic permittivity in HSE06", "program": "dft", "known_error": "In our tests of r²SCAN on 200 measured infrared and Raman lines of 41 crystals, half of the frequencies were within 1.6% and nine in ten within 7%, soft ones worst, but no intensity was compared with a measurement; none of those tests was on a magnet."}, "notes": ["In our tests HSE06's electronic permittivity was 5% below the measured one in MnO, and 7 to 25% below PBEsol+U's in four oxides.", "By symmetry, the optical modes are 7Ag + 5Bg, seen in Raman spectra alone; and 6Au + 9Bu, seen in infrared spectra alone.", "Only a few kinds of bond are examined in naming a mode's motion, so it may also stretch others.", "The lines are at their harmonic, transverse frequencies. Stability away from Γ wasn't calculated. Intensities are areas, averaged over directions and for a mole of the formula as it's written. A relative one has the largest as 100, and is null where symmetry forbids the line. Brackets give the direction of the field that is absorbed. Only the main shares of the kinetic energy are given.", "The values leave out spin–orbit coupling.", "The remaining notes are on the crystal's structure and ground state.", "With spin–orbit coupling a gap in r²SCAN is usually too narrow, so it needn't be nearer the real one than the gap without.", "The magnetic orders were compared without spin–orbit coupling, which is strong on Ir, and can change which is lowest.", "r²SCAN can choose the wrong magnetic order, or give one to a crystal that really has none."], "caution": "Some of these results are doubtful; see the notes after them.", "values": {"infrared_active_lines": 15, "strongest_line_cm-1": 596, "its_intensity_km_per_mol": 2176, "total_intensity_km_per_mol": 9516, "highest_polar_longitudinal_frequency_cm-1": 725, "lines": [{"frequency_cm-1": 112, "symmetry": "Au (∥ b)", "relative_intensity": 5, "raman_active": false, "kinetic_energy": "Sr 67%, Ir 17%"}, {"frequency_cm-1": 129, "symmetry": "Ag", "relative_intensity": null, "raman_active": true, "kinetic_energy": "Sr 98%"}, {"frequency_cm-1": 139, "symmetry": "Bu (⊥ b)", "relative_intensity": 2, "raman_active": false, "kinetic_energy": "Sr 66%, Ir 20%"}, {"frequency_cm-1": 141, "symmetry": "Bg", "relative_intensity": null, "raman_active": true, "kinetic_energy": "Sr 78%, O 22%"}, {"frequency_cm-1": 158, "symmetry": "Bu (⊥ b)", "relative_intensity": 7, "raman_active": false, "kinetic_energy": "Pd 66%, Sr 25%"}, {"frequency_cm-1": 167, "symmetry": "Ag", "relative_intensity": null, "raman_active": true, "kinetic_energy": "Sr 99%"}, {"frequency_cm-1": 173, "symmetry": "Bu (⊥ b)", "relative_intensity": 12, "raman_active": false, "kinetic_energy": "Sr 40%, Ir 34%, O 17%"}, {"frequency_cm-1": 175, "symmetry": "Bg", "relative_intensity": null, "raman_active": true, "kinetic_energy": "O 93%"}, {"frequency_cm-1": 200, "symmetry": "Au (∥ b)", "relative_intensity": 7, "raman_active": false, "kinetic_energy": "O 50%, Pd 44%"}, {"frequency_cm-1": 217, "symmetry": "Bg", "relative_intensity": null, "raman_active": true, "kinetic_energy": "O 85%"}, {"frequency_cm-1": 228, "symmetry": "Bu (⊥ b)", "relative_intensity": 4, "raman_active": false, "kinetic_energy": "Pd 60%, Ir 28%"}, {"frequency_cm-1": 243, "symmetry": "Ag", "relative_intensity": null, "raman_active": true, "kinetic_energy": "O 99%"}, {"frequency_cm-1": 270, "symmetry": "Au (∥ b)", "relative_intensity": 27, "raman_active": false, "kinetic_energy": "O 45%, Ir 38%, Pd 17%"}, {"frequency_cm-1": 299, "symmetry": "Bu (⊥ b)", "relative_intensity": 35, "raman_active": false, "kinetic_energy": "O 78%, Ir 17%"}, {"frequency_cm-1": 329, "symmetry": "Au (∥ b)", "relative_intensity": 22, "raman_active": false, "kinetic_energy": "O 93%"}, {"frequency_cm-1": 360, "symmetry": "Bg", "relative_intensity": null, "raman_active": true, "kinetic_energy": "O 100%"}, {"frequency_cm-1": 366, "symmetry": "Bu (⊥ b)", "relative_intensity": 32, "raman_active": false, "kinetic_energy": "O 91%"}, {"frequency_cm-1": 391, "symmetry": "Ag", "relative_intensity": null, "raman_active": true, "kinetic_energy": "O 99%"}, {"frequency_cm-1": 429, "symmetry": "Au (∥ b)", "relative_intensity": 12, "raman_active": false, "kinetic_energy": "O 97%"}, {"frequency_cm-1": 431, "symmetry": "Ag", "relative_intensity": null, "raman_active": true, "kinetic_energy": "O 99%"}, {"frequency_cm-1": 461, "symmetry": "Bu (⊥ b)", "relative_intensity": 32, "raman_active": false, "kinetic_energy": "O 83%"}, {"frequency_cm-1": 596, "symmetry": "Au (∥ b)", "relative_intensity": 100, "raman_active": false, "kinetic_energy": "O 93%", "motion": "stretches Pd–O and Ir–O"}, {"frequency_cm-1": 626, "symmetry": "Bu (⊥ b)", "relative_intensity": 98, "raman_active": false, "kinetic_energy": "O 88%", "motion": "stretches Ir–O"}, {"frequency_cm-1": 640, "symmetry": "Bg", "relative_intensity": null, "raman_active": true, "kinetic_energy": "O 100%", "motion": "stretches Pd–O and Ir–O"}, {"frequency_cm-1": 642, "symmetry": "Bu (⊥ b)", "relative_intensity": 41, "raman_active": false, "kinetic_energy": "O 94%", "motion": "stretches Ir–O and Pd–O"}, {"frequency_cm-1": 642, "symmetry": "Ag", "relative_intensity": null, "raman_active": true, "kinetic_energy": "O 100%", "motion": "stretches Ir–O"}, {"frequency_cm-1": 727, "symmetry": "Ag", "relative_intensity": null, "raman_active": true, "kinetic_energy": "O 100%", "motion": "stretches Ir–O"}]}, "structure": {"cell": {"a": 10.557, "b": 5.388, "c": 5.042, "beta": 109.39}, "sites": [["Sr", "4i", 0.2284, 0, 0.7118], ["Pd", "2a", 0, 0, 0], ["Ir", "2d", 0, 0.5, 0.5], ["O", "4i", 0.326, 0, 0.2273], ["O", "8j", 0.0723, 0.2485, 0.3083]], "relaxed_in": "r²SCAN", "starting_structure": "a calculated one from the Alexandria database"}, "ground_state": {"method": "r²SCAN", "program": "dft", "energy_above_hull_meV_per_atom": 29, "magnetic_order": "antiferromagnetic"}, "notes_on_the_results": {"notes": ["The second strongest line, at 626 cm⁻¹, is 98% as strong as the strongest, so a small error could make them change places.", "The Born charges, as means over directions and each element's atoms, are 2.68 for Sr, 1.36 for Pd, 7.16 for Ir and −2.31 for O. A line's dipole needn't follow from the mean Born charges, since their principal values run from 2.30 to 3.36 for Sr, from −0.33 to 2.44 for Pd, from 4.00 to 8.89 for Ir and from −4.45 to −1.13 for O.", "The remaining notes are on the crystal's structure and ground state.", "Without a U, the gap in r²SCAN of a compound with moments on an open d shell can be several times too narrow."]}, "run_times": {"this_property": ["r²SCAN finite-difference Γ-point phonons with their ground state (20 atoms, 192 k-points, spin-polarised): 18 min on 16 vCPUs (AMD EPYC).", "r²SCAN single point with Berry-phase polarisation, 19 runs (20 atoms, 7×7×7 k-mesh, spin-polarised): 43 s to 2.8 min each on 16 vCPUs, summing to 28 min.", "HSE06 single point (20 atoms, 30 k-points, spin-polarised): 56 s on 16 vCPUs (AMD EPYC).", "HSE06 DFPT permittivity and Born charges with their ground state (20 atoms, 30 k-points, further k-points of its own for the field's response, spin-polarised): 17 min on 32 vCPUs (Intel Xeon).", "Together these used 22 vCPU-hours."]}}